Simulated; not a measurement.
{"formula": "C17H16O2S", "space_group": "P-1", "property": "spin–orbit splittings at the band edges", "method": {"name": "r²SCAN with spin–orbit coupling", "program": "dft", "known_error": "In our tests on 11 semiconductors with no atom heavier than tellurium, r²SCAN's split-off energies were typically 5% under the measured ones (in Carrier and Wei, arXiv:cond-mat/0403409), while its gaps are usually too narrow, and its spin splittings have had only one test against measurement (Sakano et al., arXiv:1205.3005)."}, "notes": ["The bands, and so the gap, were made self-consistent with spin–orbit coupling, with no atom moved.", "The crystal has an inversion, which with time reversal keeps every level twofold, so no band's spins are split.", "Coordinates of k are in the reciprocal axes of the conventional cell.", "The remaining notes are on the crystal's structure and ground state.", "In a crystal of molecules, the gap in r²SCAN+rVV10 was typically 35 to 45% narrower than by G₀W₀ in our tests."], "values": {"r²SCAN_gap_without_the_coupling_eV": 3.18, "r²SCAN_gap_with_the_coupling_eV": 3.18, "valence_top_at": "zone-boundary point k = (0, 0, 0.5)", "conduction_bottom_at": "near k = (0.21, 0.33, 0.21)", "valence_spin_splitting_meV": 0, "valence_spin_splitting_coefficient_α_eV_Å": 0, "conduction_spin_splitting_meV": 0, "conduction_spin_splitting_coefficient_α_eV_Å": 0}, "structure": {"cell": {"a": 7.583, "b": 8.841, "c": 10.833, "alpha": 107.89, "beta": 104.08, "gamma": 95.67}, "sites": [["C", "2i", 0.0189, 0.0307, 0.3544], ["C", "2i", 0.0051, 0.8232, 0.6644], ["C", "2i", 0.1259, 0.3972, 0.6897], ["C", "2i", 0.1454, 0.2963, 0.3596], ["C", "2i", 0.1975, 0.0048, 0.3996], ["C", "2i", 0.2126, 0.9323, 0.0246], ["C", "2i", 0.2079, 0.5402, 0.8141], ["C", "2i", 0.2385, 0.3882, 0.9844], ["C", "2i", 0.2522, 0.6995, 0.8307], ["C", "2i", 0.2543, 0.5259, 0.9481], ["C", "2i", 0.296, 0.4073, 0.121], ["C", "2i", 0.3228, 0.2681, 0.4025], ["C", "2i", 0.3269, 0.6799, 0.0463], ["C", "2i", 0.3279, 0.8047, 0.9784], ["C", "2i", 0.3489, 0.123, 0.4229], ["C", "2i", 0.3673, 0.5608, 0.219], ["C", "2i", 0.3841, 0.6987, 0.1826], ["H", "2i", 0.0876, 0.4281, 0.5986], ["H", "2i", 0.0704, 0.8739, 1.0062], ["H", "2i", 0.1012, 0.0594, 0.6646], ["H", "2i", 0.0032, 0.3315, 0.6998], ["H", "2i", 0.1249, 0.4101, 0.3458], ["H", "2i", 0.1844, 0.2689, 0.908], ["H", "2i", 0.2175, 0.8919, 0.416], ["H", "2i", 0.2246, 0.3151, 0.6783], ["H", "2i", 0.2106, 1.0166, 0.9689], ["H", "2i", 0.2716, 1.0005, 0.1325], ["H", "2i", 0.2871, 0.3021, 0.1521], ["H", "2i", 0.4129, 0.5731, 0.3253], ["H", "2i", 0.4424, 0.3577, 0.4189], ["H", "2i", 0.4431, 0.8174, 0.2585], ["H", "2i", 0.4704, 0.8662, 0.9992], ["H", "2i", 0.4886, 0.1022, 0.4543], ["O", "2i", 0.2472, 0.6638, 0.5813], ["O", "2i", 0.3594, 0.937, 0.7584], ["S", "2i", 0.2328, 0.7827, 0.7035]], "relaxed_in": "r²SCAN+rVV10", "starting_structure": "a measured one from the Crystallography Open Database"}, "ground_state": {"method": "r²SCAN+rVV10", "program": "dft", "energy_above_hull_meV_per_atom": 178, "magnetic_order": "none"}, "notes_on_the_results": {"notes": ["Without the coupling, neither edge is a threefold level that lies clear of the other bands, so no split-off energy is given.", "The remaining notes are on the crystal's structure and ground state.", "Its volume ends 8% smaller than in the measured structure from which it began. The calculation leaves out thermal and zero-point expansion."]}, "run_times": {"this_property": ["r²SCAN single point, 2 runs (72 atoms): 17 s (18 k-points) and 41 s (80 k-points) on 16 vCPUs (Intel Xeon).", "r²SCAN single point with band energies, 2 runs (72 atoms, 18 k-points): 44 s (bands at 31 k-points) and 61 s (bands at 77 k-points) on 16 vCPUs (Intel Xeon).", "r²SCAN+SOC single point with band energies (72 atoms, 18 k-points, with a search for the band edges over many further k-points): 50 s on 16 vCPUs (Intel Xeon).", "Together these used 57 vCPU-minutes."]}}